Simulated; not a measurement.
{"formula": "Zn2InGa4", "space_group": "Immm", "property": "Bader charges", "method": {"name": "r²SCAN, with Bader's analysis of the density", "program": "our DFT code", "known_error": "In our tests on over 100 crystals, our DFT code's and VASP's mean charges of an element differed by 0.01 e in the median, and by about 0.3 e at most, in perchlorates, where our DFT code's match a calculation with all the electrons."}, "notes": ["A Bader charge is not an oxidation state: in a salt it's usually smaller, and in an alloy it also counts how the atoms share the space.", "Our own script averages the atoms' charges, and gives any maximum of the density on a bond between two like atoms of a non-metal or metalloid to those atoms.", "Electrons between the atoms, as in an electride, count as an atom's unless the density has a maximum there."], "values": {"mean_charges_e": {"Zn": 0.06, "In": 0.32, "Ga": -0.11}, "mean_basin_volumes_Å3": {"Zn": 15.6, "In": 22.4, "Ga": 18.7}}, "structure": {"cell": {"a": 4.957, "b": 6.548, "c": 7.904}, "sites": [["Zn", "4e", 0.2498, 0, 0], ["In", "2c", 0.5, 0.5, 0], ["Ga", "8l", 0, 0.3023, 0.204]], "relaxed_in": "r²SCAN", "starting_structure": "a calculated one from the Alexandria database"}, "ground_state": {"method": "r²SCAN", "program": "our DFT code", "energy_above_hull_meV_per_atom": 92, "magnetic_order": "none"}, "notes_on_the_results": {"notes": ["The remaining notes are on the crystal's structure and ground state.", "The crystal's relaxation began in space group C2/m with 7 atoms in the primitive cell, and ended within 0.03 Å of the higher symmetry of space group Immm."]}, "run_times": {"this_property": ["Our DFT code, r²SCAN single point with Bader charges (7 atoms, 720 k-points): 14 s on 16 vCPUs (AMD EPYC)."]}}